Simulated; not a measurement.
{"series": "O K edges: oxygen vacancies in amorphous In–Ga–Zn oxide (In:Ga:Zn = 2:1:1)", "what_changes": "the site", "about": "These values are gathered from the members' own records, and the series may have further members that aren't given here. A pair of members is compared in the methods that have both. The methods disagree on it if two put it in opposite orders, each by more than any stated margin, and it's otherwise too close to tell if one is within that margin. Signs are counted likewise. A percentage is null where the mean size is within the margin. Agreement between methods doesn't show that they're right.", "quantities": [{"quantity": "the edge of the most changed O within 4 Å at charge 0, in eV", "methods_and_checks": ["Plane-wave PAW DFT in VASP 6.6.1, with the potentials In_d, Ga_d_GW, Zn, O and H, at 450 eV, in a periodic amorphous cell of about 72 metal atoms, made self-consistent at the one k-point (¼, ¼, ¼). Each run begins with a rough one in PBEsol, which in a charged cell gives a BRMIX warning, as it starts from neutral atoms. Every run is a single point at a structure that r²SCAN relaxed in our DFT code, in a cell that a learned potential had quenched. A defect's structure is a minimum from a search about one site. It needn't be the lowest there, nor its charge the stable one. The cell has one defect for about 100 O, and a uniform background cancels any charge. Its O are matched to the perfect film's by the least movement, which also names any vacant site, and a distance from the defect is from the nearest of that site and its H. The O K edge is the absorption of X-rays by one O's 1s electron, in the dipole approximation, as the mean of three polarisations. The cell is made self-consistent, without spin, with a whole 1s electron or half of one taken from that O and from the cell, in the meta-GGA r²SCAN or LAK. With that density held, the empty levels are found at four special k-points. A line's energy is its level, plus the cost in total energy of the whole hole in the same functional, plus one constant for each method, which puts crystalline ZnO's highest peak at 537.6 eV, the median of seven published spectra, which span 1.1 eV. Lines are Gaussians, 1 eV wide at half height, and there are no vibrations or excitations of a second electron. Everything is for 528 to 548 eV. The edge is where the cross-section first reaches 0.25 Mb, the mean energy is weighted by it, and a peak is a maximum that stands out by 3% of the highest. An initial-state shift is the depth of r²SCAN's 1s level with no hole, less the mean in the perfect cell. For that, the levels of the half of the atoms that lie furthest from the defect are aligned with the perfect cell's. The O is the hydroxyl's, or at a vacancy the one within 4 Å whose level the vacancy changes most, up or down. It's compared with the O at the same site of the perfect film. A film's spectrum would be the mean over all its O. In, Ga and Zn count as bonded to O within 2.65, 2.35 and 2.5 Å, and to H within 2.45, 2.2 and 2.25, and H to O within 1.3. At three sites in r²SCAN with a whole hole, a 3×3×3 mesh in place of the four k-points changed the cross-section by 1% on average, and moved the edge and peaks by at most 0.1 eV, though a faint peak can come or go. No larger cell was tried, and no second code has repeated a spectrum. Six measured peaks of crystalline β-Ga₂O₃, In₂O₃ and Mg(OH)₂ were compared with our nearest ones. On the scale that we had fixed beforehand, from the highest peaks of ZnO and MgO, r²SCAN's with a whole hole were 1.0 eV off on average, or 30% of the peaks' spacing, which misses our bar of 15%. That matched different peaks of MgO, so after seeing the spectra we set the scale here on ZnO alone. On it the miss is 0.5 eV (15%) with a whole hole in either functional, which is no fresh test. Half a hole does as well on the oxides, but gives no separate first peak in the hydroxide. The heights weren't checked, and we found no measured spectrum of a film like these or of a defect."], "members": [{"member": "cell 1, site 106, O 93 (In3Ga)", "r²SCAN, whole hole": 531.41, "LAK, whole hole": 531.3}, {"member": "cell 1, site 144, O 155 (In2Ga)", "r²SCAN, half a hole": 531.25, "LAK, whole hole": 531.51}, {"member": "cell 1, site 74, O 77 (In3)"}, {"member": "cell 1, site 85, O 169 (In3Zn)", "note": "Its form leaves a lasting rearrangement of the film.", "r²SCAN, whole hole": 531.5, "r²SCAN, half a hole": 531.37}, {"note": "Its form leaves a lasting rearrangement of the film."}, {"member": "cell 2, site 152, O 124 (In2Zn)", "r²SCAN, whole hole": 531.0, "r²SCAN, half a hole": 530.78, "LAK, whole hole": 530.94}, {"member": "cell 2, site 155, O 78 (In2GaZn)", "note": "Its form is shallow in r²SCAN, and may ionise in a larger cell.", "r²SCAN, half a hole": 531.31}, {"member": "cell 2, site 84, O 79 (In2Ga)", "note": "Its form is shallow in r²SCAN, and may ionise in a larger cell. Its form lies over another that a wider search found at its site.", "r²SCAN, whole hole": 531.86, "r²SCAN, half a hole": 531.72, "LAK, whole hole": 531.86}, {"note": "Its form leaves a lasting rearrangement of the film."}, {"member": "cell 3, site 140, O 79 (InGaZn2)", "r²SCAN, whole hole": 532.1, "r²SCAN, half a hole": 531.93, "LAK, whole hole": 532.01}, {"r²SCAN, half a hole": 531.26}, {"member": "cell 3, site 80, O 94 (In2GaZn)", "r²SCAN, whole hole": 531.74}, {"member": "cell 4, site 132, O 113 (In2Zn)", "note": "Its form leaves a lasting rearrangement of the film.", "LAK, whole hole": 531.44}, {"r²SCAN, whole hole": 531.85, "r²SCAN, half a hole": 531.65, "LAK, whole hole": 531.78}, {"member": "cell 5, site 77, O 93 (In2Zn2)", "r²SCAN, half a hole": 531.17, "LAK, whole hole": 531.46}, {"member": "cell 6, site 140, O 105 (In3Ga)", "r²SCAN, whole hole": 531.49, "r²SCAN, half a hole": 531.23}, {"member": "cell 6, site 99, O 153 (InGaZn)", "r²SCAN, half a hole": 530.68}, {"member": "cell 7, site 149, O 76 (In4)", "note": "Its form is shallow in r²SCAN, and may ionise in a larger cell.", "r²SCAN, whole hole": 531.44, "r²SCAN, half a hole": 531.15}, {"r²SCAN, whole hole": 531.97, "r²SCAN, half a hole": 531.96, "LAK, whole hole": 531.96}, {"member": "cell 7, site 90, O 72 (In3Zn)", "r²SCAN, whole hole": 531.56, "r²SCAN, half a hole": 531.31, "LAK, whole hole": 531.5}, {"r²SCAN, whole hole": 531.89, "r²SCAN, half a hole": 531.87, "LAK, whole hole": 531.81}, {"member": "cell 8, site 126, O 152 (InGaZn)", "r²SCAN, whole hole": 530.87, "r²SCAN, half a hole": 530.71, "LAK, whole hole": 530.78}, {"r²SCAN, half a hole": 530.65, "LAK, whole hole": 530.89}, {"member": "cell 8, site 152, O 154 (In3Zn)", "r²SCAN, whole hole": 531.11, "r²SCAN, half a hole": 530.82, "LAK, whole hole": 531.02}]}, {"quantity": "the mean energy of the most changed O within 4 Å at charge 0, in eV", "methods_and_checks": ["Plane-wave PAW DFT in VASP 6.6.1, with the potentials In_d, Ga_d_GW, Zn, O and H, at 450 eV, in a periodic amorphous cell of about 72 metal atoms, made self-consistent at the one k-point (¼, ¼, ¼). Each run begins with a rough one in PBEsol, which in a charged cell gives a BRMIX warning, as it starts from neutral atoms. Every run is a single point at a structure that r²SCAN relaxed in our DFT code, in a cell that a learned potential had quenched. A defect's structure is a minimum from a search about one site. It needn't be the lowest there, nor its charge the stable one. The cell has one defect for about 100 O, and a uniform background cancels any charge. Its O are matched to the perfect film's by the least movement, which also names any vacant site, and a distance from the defect is from the nearest of that site and its H. The O K edge is the absorption of X-rays by one O's 1s electron, in the dipole approximation, as the mean of three polarisations. The cell is made self-consistent, without spin, with a whole 1s electron or half of one taken from that O and from the cell, in the meta-GGA r²SCAN or LAK. With that density held, the empty levels are found at four special k-points. A line's energy is its level, plus the cost in total energy of the whole hole in the same functional, plus one constant for each method, which puts crystalline ZnO's highest peak at 537.6 eV, the median of seven published spectra, which span 1.1 eV. Lines are Gaussians, 1 eV wide at half height, and there are no vibrations or excitations of a second electron. Everything is for 528 to 548 eV. The edge is where the cross-section first reaches 0.25 Mb, the mean energy is weighted by it, and a peak is a maximum that stands out by 3% of the highest. An initial-state shift is the depth of r²SCAN's 1s level with no hole, less the mean in the perfect cell. For that, the levels of the half of the atoms that lie furthest from the defect are aligned with the perfect cell's. The O is the hydroxyl's, or at a vacancy the one within 4 Å whose level the vacancy changes most, up or down. It's compared with the O at the same site of the perfect film. A film's spectrum would be the mean over all its O. In, Ga and Zn count as bonded to O within 2.65, 2.35 and 2.5 Å, and to H within 2.45, 2.2 and 2.25, and H to O within 1.3. At three sites in r²SCAN with a whole hole, a 3×3×3 mesh in place of the four k-points changed the cross-section by 1% on average, and moved the edge and peaks by at most 0.1 eV, though a faint peak can come or go. No larger cell was tried, and no second code has repeated a spectrum. Six measured peaks of crystalline β-Ga₂O₃, In₂O₃ and Mg(OH)₂ were compared with our nearest ones. On the scale that we had fixed beforehand, from the highest peaks of ZnO and MgO, r²SCAN's with a whole hole were 1.0 eV off on average, or 30% of the peaks' spacing, which misses our bar of 15%. That matched different peaks of MgO, so after seeing the spectra we set the scale here on ZnO alone. On it the miss is 0.5 eV (15%) with a whole hole in either functional, which is no fresh test. Half a hole does as well on the oxides, but gives no separate first peak in the hydroxide. The heights weren't checked, and we found no measured spectrum of a film like these or of a defect."], "members": [{"member": "cell 1, site 106, O 93 (In3Ga)", "r²SCAN, whole hole": 538.34, "r²SCAN, half a hole": 538.42, "LAK, whole hole": 538.32}, {"member": "cell 1, site 144, O 155 (In2Ga)", "r²SCAN, whole hole": 538.4, "r²SCAN, half a hole": 538.63, "LAK, whole hole": 538.39}, {"member": "cell 1, site 74, O 77 (In3)", "r²SCAN, whole hole": 538.42, "r²SCAN, half a hole": 538.37, "LAK, whole hole": 538.4}, {"member": "cell 1, site 85, O 169 (In3Zn)", "note": "Its form leaves a lasting rearrangement of the film.", "r²SCAN, whole hole": 538.15, "r²SCAN, half a hole": 538.15, "LAK, whole hole": 538.13}, {"note": "Its form leaves a lasting rearrangement of the film.", "r²SCAN, whole hole": 538.58, "r²SCAN, half a hole": 538.59, "LAK, whole hole": 538.55}, {"member": "cell 2, site 152, O 124 (In2Zn)", "r²SCAN, whole hole": 537.87, "r²SCAN, half a hole": 537.92, "LAK, whole hole": 537.81}, {"member": "cell 2, site 155, O 78 (In2GaZn)", "note": "Its form is shallow in r²SCAN, and may ionise in a larger cell.", "r²SCAN, half a hole": 538.35, "LAK, whole hole": 538.22}, {"member": "cell 2, site 84, O 79 (In2Ga)", "note": "Its form is shallow in r²SCAN, and may ionise in a larger cell. Its form lies over another that a wider search found at its site.", "r²SCAN, whole hole": 539.02, "r²SCAN, half a hole": 539.29, "LAK, whole hole": 539.03}, {"note": "Its form leaves a lasting rearrangement of the film."}, {"r²SCAN, whole hole": 538.32, "r²SCAN, half a hole": 538.43, "LAK, whole hole": 538.26}, {"member": "cell 3, site 140, O 79 (InGaZn2)", "r²SCAN, whole hole": 538.53, "r²SCAN, half a hole": 538.83}, {"r²SCAN, whole hole": 538.73, "r²SCAN, half a hole": 538.83, "LAK, whole hole": 538.7}, {"member": "cell 3, site 80, O 94 (In2GaZn)", "r²SCAN, whole hole": 538.62, "r²SCAN, half a hole": 538.83, "LAK, whole hole": 538.59}, {"member": "cell 4, site 132, O 113 (In2Zn)", "note": "Its form leaves a lasting rearrangement of the film.", "r²SCAN, whole hole": 538.41, "r²SCAN, half a hole": 538.59, "LAK, whole hole": 538.4}, {"r²SCAN, whole hole": 539.01, "r²SCAN, half a hole": 539.17, "LAK, whole hole": 539.02}, {"r²SCAN, whole hole": 538.43, "r²SCAN, half a hole": 538.43, "LAK, whole hole": 538.44}, {"r²SCAN, whole hole": 538.68, "r²SCAN, half a hole": 538.73, "LAK, whole hole": 538.6}, {"r²SCAN, whole hole": 538.54, "r²SCAN, half a hole": 538.68, "LAK, whole hole": 538.53}, {"r²SCAN, whole hole": 538.19, "r²SCAN, half a hole": 538.33, "LAK, whole hole": 538.15}, {"member": "cell 5, site 77, O 93 (In2Zn2)", "r²SCAN, whole hole": 538.22, "r²SCAN, half a hole": 538.35, "LAK, whole hole": 538.19}, {"r²SCAN, whole hole": 537.94, "r²SCAN, half a hole": 538.02, "LAK, whole hole": 537.93}, {"r²SCAN, whole hole": 538.47, "r²SCAN, half a hole": 538.53, "LAK, whole hole": 538.45}, {"r²SCAN, whole hole": 538.26, "LAK, whole hole": 538.23}, {"member": "cell 6, site 140, O 105 (In3Ga)", "r²SCAN, whole hole": 538.43, "r²SCAN, half a hole": 538.56, "LAK, whole hole": 538.44}, {"member": "cell 6, site 99, O 153 (InGaZn)", "r²SCAN, whole hole": 538.4, "r²SCAN, half a hole": 538.49, "LAK, whole hole": 538.36}, {"r²SCAN, whole hole": 538.68, "r²SCAN, half a hole": 538.75, "LAK, whole hole": 538.64}, {"member": "cell 7, site 149, O 76 (In4)", "note": "Its form is shallow in r²SCAN, and may ionise in a larger cell.", "r²SCAN, whole hole": 538.35, "r²SCAN, half a hole": 538.31, "LAK, whole hole": 538.34}, {"r²SCAN, whole hole": 538.38, "r²SCAN, half a hole": 538.56, "LAK, whole hole": 538.36}, {"member": "cell 7, site 90, O 72 (In3Zn)", "r²SCAN, whole hole": 538.23, "r²SCAN, half a hole": 538.36, "LAK, whole hole": 538.22}, {"r²SCAN, whole hole": 538.83, "r²SCAN, half a hole": 538.95, "LAK, whole hole": 538.82}, {"member": "cell 8, site 126, O 152 (InGaZn)", "r²SCAN, whole hole": 538.94, "r²SCAN, half a hole": 539.05, "LAK, whole hole": 538.96}, {"r²SCAN, whole hole": 538.14, "r²SCAN, half a hole": 538.15, "LAK, whole hole": 538.15}, {"member": "cell 8, site 152, O 154 (In3Zn)", "r²SCAN, whole hole": 538.63, "r²SCAN, half a hole": 538.61, "LAK, whole hole": 538.62}]}, {"quantity": "the change from the perfect film in the edge of the most changed O within 4 Å at charge 0, in eV", "methods_and_checks": ["Plane-wave PAW DFT in VASP 6.6.1, with the potentials In_d, Ga_d_GW, Zn, O and H, at 450 eV, in a periodic amorphous cell of about 72 metal atoms, made self-consistent at the one k-point (¼, ¼, ¼). Each run begins with a rough one in PBEsol, which in a charged cell gives a BRMIX warning, as it starts from neutral atoms. Every run is a single point at a structure that r²SCAN relaxed in our DFT code, in a cell that a learned potential had quenched. A defect's structure is a minimum from a search about one site. It needn't be the lowest there, nor its charge the stable one. The cell has one defect for about 100 O, and a uniform background cancels any charge. Its O are matched to the perfect film's by the least movement, which also names any vacant site, and a distance from the defect is from the nearest of that site and its H. The O K edge is the absorption of X-rays by one O's 1s electron, in the dipole approximation, as the mean of three polarisations. The cell is made self-consistent, without spin, with a whole 1s electron or half of one taken from that O and from the cell, in the meta-GGA r²SCAN or LAK. With that density held, the empty levels are found at four special k-points. A line's energy is its level, plus the cost in total energy of the whole hole in the same functional, plus one constant for each method, which puts crystalline ZnO's highest peak at 537.6 eV, the median of seven published spectra, which span 1.1 eV. Lines are Gaussians, 1 eV wide at half height, and there are no vibrations or excitations of a second electron. Everything is for 528 to 548 eV. The edge is where the cross-section first reaches 0.25 Mb, the mean energy is weighted by it, and a peak is a maximum that stands out by 3% of the highest. An initial-state shift is the depth of r²SCAN's 1s level with no hole, less the mean in the perfect cell. For that, the levels of the half of the atoms that lie furthest from the defect are aligned with the perfect cell's. The O is the hydroxyl's, or at a vacancy the one within 4 Å whose level the vacancy changes most, up or down. It's compared with the O at the same site of the perfect film. A film's spectrum would be the mean over all its O. In, Ga and Zn count as bonded to O within 2.65, 2.35 and 2.5 Å, and to H within 2.45, 2.2 and 2.25, and H to O within 1.3. At three sites in r²SCAN with a whole hole, a 3×3×3 mesh in place of the four k-points changed the cross-section by 1% on average, and moved the edge and peaks by at most 0.1 eV, though a faint peak can come or go. No larger cell was tried, and no second code has repeated a spectrum. Six measured peaks of crystalline β-Ga₂O₃, In₂O₃ and Mg(OH)₂ were compared with our nearest ones. On the scale that we had fixed beforehand, from the highest peaks of ZnO and MgO, r²SCAN's with a whole hole were 1.0 eV off on average, or 30% of the peaks' spacing, which misses our bar of 15%. That matched different peaks of MgO, so after seeing the spectra we set the scale here on ZnO alone. On it the miss is 0.5 eV (15%) with a whole hole in either functional, which is no fresh test. Half a hole does as well on the oxides, but gives no separate first peak in the hydroxide. The heights weren't checked, and we found no measured spectrum of a film like these or of a defect."], "members": [{"member": "cell 1, site 106, O 93 (In3Ga)", "r²SCAN, whole hole": -0.4, "r²SCAN, half a hole": -0.45, "LAK, whole hole": -0.42}, {"member": "cell 1, site 144, O 155 (In2Ga)", "r²SCAN, whole hole": -0.28, "r²SCAN, half a hole": -0.49, "LAK, whole hole": -0.29}, {"member": "cell 1, site 74, O 77 (In3)", "r²SCAN, half a hole": -0.53, "LAK, whole hole": -0.35}, {"member": "cell 1, site 85, O 169 (In3Zn)", "note": "Its form leaves a lasting rearrangement of the film.", "r²SCAN, whole hole": 0.14, "LAK, whole hole": 0.24}, {"note": "Its form leaves a lasting rearrangement of the film.", "r²SCAN, whole hole": -1.14, "r²SCAN, half a hole": -1.35, "LAK, whole hole": -1.19}, {"member": "cell 2, site 152, O 124 (In2Zn)", "r²SCAN, whole hole": -0.4, "r²SCAN, half a hole": -0.54, "LAK, whole hole": -0.43}, {"member": "cell 2, site 155, O 78 (In2GaZn)", "note": "Its form is shallow in r²SCAN, and may ionise in a larger cell.", "r²SCAN, whole hole": -0.2, "r²SCAN, half a hole": -0.3, "LAK, whole hole": -0.19}, {"member": "cell 2, site 84, O 79 (In2Ga)", "note": "Its form is shallow in r²SCAN, and may ionise in a larger cell. Its form lies over another that a wider search found at its site.", "r²SCAN, half a hole": -0.41}, {"note": "Its form leaves a lasting rearrangement of the film."}, {"r²SCAN, whole hole": -0.08, "r²SCAN, half a hole": -0.13, "LAK, whole hole": -0.1}, {"member": "cell 3, site 140, O 79 (InGaZn2)", "r²SCAN, whole hole": 0.25, "r²SCAN, half a hole": 0.21, "LAK, whole hole": 0.25}, {"r²SCAN, whole hole": -0.42, "r²SCAN, half a hole": -0.48, "LAK, whole hole": -0.41}, {"member": "cell 3, site 80, O 94 (In2GaZn)", "r²SCAN, half a hole": -0.19, "LAK, whole hole": -0.1}, {"member": "cell 4, site 132, O 113 (In2Zn)", "note": "Its form leaves a lasting rearrangement of the film.", "r²SCAN, whole hole": -0.52, "r²SCAN, half a hole": -0.57, "LAK, whole hole": -0.53}, {"r²SCAN, whole hole": -0.51, "r²SCAN, half a hole": -0.58, "LAK, whole hole": -0.54}, {"r²SCAN, whole hole": 0.03, "r²SCAN, half a hole": 0.1, "LAK, whole hole": 0.01}, {"r²SCAN, whole hole": -0.49, "r²SCAN, half a hole": -0.53, "LAK, whole hole": -0.48}, {"r²SCAN, whole hole": -0.17, "r²SCAN, half a hole": -0.3, "LAK, whole hole": -0.2}, {"r²SCAN, whole hole": 0.0, "LAK, whole hole": -0.05}, {"member": "cell 5, site 77, O 93 (In2Zn2)", "r²SCAN, whole hole": -0.7, "r²SCAN, half a hole": -0.9, "LAK, whole hole": -0.74}, {"r²SCAN, whole hole": -0.71, "r²SCAN, half a hole": -0.73, "LAK, whole hole": -0.75}, {"r²SCAN, whole hole": -0.5, "r²SCAN, half a hole": -0.64, "LAK, whole hole": -0.5}, {"r²SCAN, whole hole": -0.28, "LAK, whole hole": -0.31}, {"member": "cell 6, site 140, O 105 (In3Ga)", "r²SCAN, half a hole": -0.25, "LAK, whole hole": -0.17}, {"member": "cell 6, site 99, O 153 (InGaZn)", "r²SCAN, whole hole": -0.98, "r²SCAN, half a hole": -1.11, "LAK, whole hole": -0.94}, {"r²SCAN, whole hole": -0.46, "r²SCAN, half a hole": -0.6, "LAK, whole hole": -0.48}, {"member": "cell 7, site 149, O 76 (In4)", "note": "Its form is shallow in r²SCAN, and may ionise in a larger cell.", "r²SCAN, whole hole": -0.23, "LAK, whole hole": -0.23}, {"r²SCAN, whole hole": -0.1, "LAK, whole hole": -0.1}, {"member": "cell 7, site 90, O 72 (In3Zn)", "r²SCAN, whole hole": -0.01, "r²SCAN, half a hole": -0.06, "LAK, whole hole": -0.05}, {"r²SCAN, whole hole": -0.42, "LAK, whole hole": -0.43}, {"member": "cell 8, site 126, O 152 (InGaZn)", "r²SCAN, whole hole": -1.05, "r²SCAN, half a hole": -1.24, "LAK, whole hole": -1.15}, {"r²SCAN, whole hole": -0.53, "r²SCAN, half a hole": -0.62, "LAK, whole hole": -0.53}, {"member": "cell 8, site 152, O 154 (In3Zn)", "r²SCAN, whole hole": -0.26, "r²SCAN, half a hole": -0.49}]}, {"quantity": "the change from the perfect film in the mean energy of the most changed O within 4 Å at charge 0, in eV", "methods_and_checks": ["Plane-wave PAW DFT in VASP 6.6.1, with the potentials In_d, Ga_d_GW, Zn, O and H, at 450 eV, in a periodic amorphous cell of about 72 metal atoms, made self-consistent at the one k-point (¼, ¼, ¼). Each run begins with a rough one in PBEsol, which in a charged cell gives a BRMIX warning, as it starts from neutral atoms. Every run is a single point at a structure that r²SCAN relaxed in our DFT code, in a cell that a learned potential had quenched. A defect's structure is a minimum from a search about one site. It needn't be the lowest there, nor its charge the stable one. The cell has one defect for about 100 O, and a uniform background cancels any charge. Its O are matched to the perfect film's by the least movement, which also names any vacant site, and a distance from the defect is from the nearest of that site and its H. The O K edge is the absorption of X-rays by one O's 1s electron, in the dipole approximation, as the mean of three polarisations. The cell is made self-consistent, without spin, with a whole 1s electron or half of one taken from that O and from the cell, in the meta-GGA r²SCAN or LAK. With that density held, the empty levels are found at four special k-points. A line's energy is its level, plus the cost in total energy of the whole hole in the same functional, plus one constant for each method, which puts crystalline ZnO's highest peak at 537.6 eV, the median of seven published spectra, which span 1.1 eV. Lines are Gaussians, 1 eV wide at half height, and there are no vibrations or excitations of a second electron. Everything is for 528 to 548 eV. The edge is where the cross-section first reaches 0.25 Mb, the mean energy is weighted by it, and a peak is a maximum that stands out by 3% of the highest. An initial-state shift is the depth of r²SCAN's 1s level with no hole, less the mean in the perfect cell. For that, the levels of the half of the atoms that lie furthest from the defect are aligned with the perfect cell's. The O is the hydroxyl's, or at a vacancy the one within 4 Å whose level the vacancy changes most, up or down. It's compared with the O at the same site of the perfect film. A film's spectrum would be the mean over all its O. In, Ga and Zn count as bonded to O within 2.65, 2.35 and 2.5 Å, and to H within 2.45, 2.2 and 2.25, and H to O within 1.3. At three sites in r²SCAN with a whole hole, a 3×3×3 mesh in place of the four k-points changed the cross-section by 1% on average, and moved the edge and peaks by at most 0.1 eV, though a faint peak can come or go. No larger cell was tried, and no second code has repeated a spectrum. Six measured peaks of crystalline β-Ga₂O₃, In₂O₃ and Mg(OH)₂ were compared with our nearest ones. On the scale that we had fixed beforehand, from the highest peaks of ZnO and MgO, r²SCAN's with a whole hole were 1.0 eV off on average, or 30% of the peaks' spacing, which misses our bar of 15%. That matched different peaks of MgO, so after seeing the spectra we set the scale here on ZnO alone. On it the miss is 0.5 eV (15%) with a whole hole in either functional, which is no fresh test. Half a hole does as well on the oxides, but gives no separate first peak in the hydroxide. The heights weren't checked, and we found no measured spectrum of a film like these or of a defect."], "members": [{"member": "cell 1, site 106, O 93 (In3Ga)", "r²SCAN, whole hole": -0.22, "LAK, whole hole": -0.22}, {"member": "cell 1, site 144, O 155 (In2Ga)", "r²SCAN, whole hole": 0.06, "r²SCAN, half a hole": 0.02, "LAK, whole hole": 0.06}, {"member": "cell 1, site 74, O 77 (In3)", "r²SCAN, whole hole": -0.07, "r²SCAN, half a hole": -0.17, "LAK, whole hole": -0.07}, {"member": "cell 1, site 85, O 169 (In3Zn)", "note": "Its form leaves a lasting rearrangement of the film.", "r²SCAN, whole hole": -0.53, "r²SCAN, half a hole": -0.64, "LAK, whole hole": -0.5}, {"note": "Its form leaves a lasting rearrangement of the film.", "r²SCAN, whole hole": 0.09, "r²SCAN, half a hole": -0.18, "LAK, whole hole": 0.08}, {"member": "cell 2, site 152, O 124 (In2Zn)", "r²SCAN, whole hole": -0.2, "r²SCAN, half a hole": -0.26, "LAK, whole hole": -0.2}, {"member": "cell 2, site 155, O 78 (In2GaZn)", "note": "Its form is shallow in r²SCAN, and may ionise in a larger cell.", "r²SCAN, whole hole": 0.14, "r²SCAN, half a hole": 0.01, "LAK, whole hole": 0.15}, {"member": "cell 2, site 84, O 79 (In2Ga)", "note": "Its form is shallow in r²SCAN, and may ionise in a larger cell. Its form lies over another that a wider search found at its site.", "r²SCAN, whole hole": 0.42, "r²SCAN, half a hole": 0.42, "LAK, whole hole": 0.43}, {"note": "Its form leaves a lasting rearrangement of the film.", "r²SCAN, half a hole": -0.08}, {"r²SCAN, half a hole": 0.02}, {"member": "cell 3, site 140, O 79 (InGaZn2)", "r²SCAN, whole hole": 0.23, "r²SCAN, half a hole": 0.22, "LAK, whole hole": 0.24}, {"r²SCAN, whole hole": 0.13, "r²SCAN, half a hole": 0.13}, {"member": "cell 3, site 80, O 94 (In2GaZn)", "r²SCAN, whole hole": -0.2, "LAK, whole hole": -0.2}, {"member": "cell 4, site 132, O 113 (In2Zn)", "note": "Its form leaves a lasting rearrangement of the film.", "r²SCAN, whole hole": -0.05, "LAK, whole hole": -0.03}, {"r²SCAN, whole hole": -0.25, "LAK, whole hole": -0.26}, {"r²SCAN, whole hole": 0.08, "r²SCAN, half a hole": -0.03}, {"r²SCAN, whole hole": -0.05, "r²SCAN, half a hole": -0.14, "LAK, whole hole": -0.07}, {"r²SCAN, whole hole": -0.02, "r²SCAN, half a hole": -0.15, "LAK, whole hole": -0.02}, {"r²SCAN, whole hole": -0.05, "r²SCAN, half a hole": -0.22, "LAK, whole hole": -0.04}, {"member": "cell 5, site 77, O 93 (In2Zn2)", "r²SCAN, half a hole": -0.27, "LAK, whole hole": -0.1}, {"r²SCAN, whole hole": 0.04, "r²SCAN, half a hole": 0.0, "LAK, whole hole": 0.02}, {"r²SCAN, half a hole": -0.48}, {"r²SCAN, whole hole": -0.07, "r²SCAN, half a hole": -0.22, "LAK, whole hole": -0.08}, {"member": "cell 6, site 140, O 105 (In3Ga)", "r²SCAN, whole hole": 0.04, "r²SCAN, half a hole": 0.02, "LAK, whole hole": 0.04}, {"member": "cell 6, site 99, O 153 (InGaZn)", "r²SCAN, whole hole": -0.07, "r²SCAN, half a hole": -0.29, "LAK, whole hole": -0.07}, {"r²SCAN, whole hole": -0.14, "r²SCAN, half a hole": -0.34, "LAK, whole hole": -0.15}, {"member": "cell 7, site 149, O 76 (In4)", "note": "Its form is shallow in r²SCAN, and may ionise in a larger cell.", "r²SCAN, whole hole": -0.13, "r²SCAN, half a hole": -0.28, "LAK, whole hole": -0.13}, {"r²SCAN, whole hole": -0.17, "r²SCAN, half a hole": -0.26, "LAK, whole hole": -0.18}, {"member": "cell 7, site 90, O 72 (In3Zn)", "r²SCAN, whole hole": -0.19, "r²SCAN, half a hole": -0.28, "LAK, whole hole": -0.2}, {"r²SCAN, whole hole": -0.05, "r²SCAN, half a hole": -0.13, "LAK, whole hole": -0.06}, {"member": "cell 8, site 126, O 152 (InGaZn)", "r²SCAN, whole hole": 0.53, "r²SCAN, half a hole": 0.3, "LAK, whole hole": 0.52}, {"r²SCAN, whole hole": 0.07, "r²SCAN, half a hole": -0.04, "LAK, whole hole": 0.08}, {"member": "cell 8, site 152, O 154 (In3Zn)", "r²SCAN, whole hole": 0.06, "r²SCAN, half a hole": -0.08, "LAK, whole hole": 0.05}]}, {"quantity": "the edge of the most changed O within 4 Å at charge +2, in eV", "methods_and_checks": ["Plane-wave PAW DFT in VASP 6.6.1, with the potentials In_d, Ga_d_GW, Zn, O and H, at 450 eV, in a periodic amorphous cell of about 72 metal atoms, made self-consistent at the one k-point (¼, ¼, ¼). Each run begins with a rough one in PBEsol, which in a charged cell gives a BRMIX warning, as it starts from neutral atoms. Every run is a single point at a structure that r²SCAN relaxed in our DFT code, in a cell that a learned potential had quenched. A defect's structure is a minimum from a search about one site. It needn't be the lowest there, nor its charge the stable one. The cell has one defect for about 100 O, and a uniform background cancels any charge. Its O are matched to the perfect film's by the least movement, which also names any vacant site, and a distance from the defect is from the nearest of that site and its H. The O K edge is the absorption of X-rays by one O's 1s electron, in the dipole approximation, as the mean of three polarisations. The cell is made self-consistent, without spin, with a whole 1s electron or half of one taken from that O and from the cell, in the meta-GGA r²SCAN or LAK. With that density held, the empty levels are found at four special k-points. A line's energy is its level, plus the cost in total energy of the whole hole in the same functional, plus one constant for each method, which puts crystalline ZnO's highest peak at 537.6 eV, the median of seven published spectra, which span 1.1 eV. Lines are Gaussians, 1 eV wide at half height, and there are no vibrations or excitations of a second electron. Everything is for 528 to 548 eV. The edge is where the cross-section first reaches 0.25 Mb, the mean energy is weighted by it, and a peak is a maximum that stands out by 3% of the highest. An initial-state shift is the depth of r²SCAN's 1s level with no hole, less the mean in the perfect cell. For that, the levels of the half of the atoms that lie furthest from the defect are aligned with the perfect cell's. The O is the hydroxyl's, or at a vacancy the one within 4 Å whose level the vacancy changes most, up or down. It's compared with the O at the same site of the perfect film. A film's spectrum would be the mean over all its O. The initial-state shifts aren't corrected for the charged defect's periodic images or background. In, Ga and Zn count as bonded to O within 2.65, 2.35 and 2.5 Å, and to H within 2.45, 2.2 and 2.25, and H to O within 1.3. At three sites in r²SCAN with a whole hole, a 3×3×3 mesh in place of the four k-points changed the cross-section by 1% on average, and moved the edge and peaks by at most 0.1 eV, though a faint peak can come or go. No larger cell was tried, and no second code has repeated a spectrum. Six measured peaks of crystalline β-Ga₂O₃, In₂O₃ and Mg(OH)₂ were compared with our nearest ones. On the scale that we had fixed beforehand, from the highest peaks of ZnO and MgO, r²SCAN's with a whole hole were 1.0 eV off on average, or 30% of the peaks' spacing, which misses our bar of 15%. That matched different peaks of MgO, so after seeing the spectra we set the scale here on ZnO alone. On it the miss is 0.5 eV (15%) with a whole hole in either functional, which is no fresh test. Half a hole does as well on the oxides, but gives no separate first peak in the hydroxide. The heights weren't checked, and we found no measured spectrum of a film like these or of a defect."], "members": [{"member": "cell 1, site 106, O 97 (In2Ga)", "r²SCAN, whole hole": 531.31, "LAK, whole hole": 531.28}, {"note": "Its form lies over another that a wider search found at its site. Its form relaxes to another structure in HSE06.", "r²SCAN, whole hole": 531.75, "LAK, whole hole": 531.65}, {"r²SCAN, whole hole": 531.78, "LAK, whole hole": 531.68}, {"member": "cell 1, site 74, O 148 (Ga2Zn2)", "note": "Its form leaves a lasting rearrangement of the film.", "r²SCAN, whole hole": 532.82, "r²SCAN, half a hole": 532.92, "LAK, whole hole": 532.7}, {"member": "cell 1, site 85, O 85 (In3Ga)", "r²SCAN, whole hole": 531.13, "r²SCAN, half a hole": 530.94}, {"note": "Its form leaves a lasting rearrangement of the film.", "r²SCAN, whole hole": 531.59, "r²SCAN, half a hole": 531.36, "LAK, whole hole": 531.47}, {"member": "cell 2, site 152, O 114 (In3)", "r²SCAN, whole hole": 531.1, "LAK, whole hole": 531.0}, {"member": "cell 2, site 155, O 136 (InGaZn)", "note": "Its form leaves a lasting rearrangement of the film.", "r²SCAN, whole hole": 531.55, "r²SCAN, half a hole": 531.3, "LAK, whole hole": 531.49}, {"r²SCAN, whole hole": 532.07, "r²SCAN, half a hole": 531.92}, {"r²SCAN, whole hole": 531.26, "r²SCAN, half a hole": 531.02, "LAK, whole hole": 531.1}, {"member": "cell 3, site 140, O 152 (InZn3)", "note": "Its form leaves a lasting rearrangement of the film.", "r²SCAN, whole hole": 531.93, "r²SCAN, half a hole": 531.78, "LAK, whole hole": 531.74}, {"note": "Its form leaves a lasting rearrangement of the film. Its form lies over another that a wider search found at its site.", "r²SCAN, whole hole": 531.85, "r²SCAN, half a hole": 531.73, "LAK, whole hole": 531.77}, {"note": "Its form leaves a lasting rearrangement of the film.", "r²SCAN, whole hole": 531.8, "r²SCAN, half a hole": 531.63, "LAK, whole hole": 531.71}, {"member": "cell 3, site 80, O 94 (In2GaZn)", "note": "Its form leaves a lasting rearrangement of the film. Its form lies over another that a wider search found at its site.", "r²SCAN, whole hole": 532.0, "r²SCAN, half a hole": 531.9, "LAK, whole hole": 531.9}, {"member": "cell 3, site 80, from a later search, O 94 (In2GaZn)", "note": "Its form leaves a lasting rearrangement of the film.", "r²SCAN, whole hole": 532.25, "r²SCAN, half a hole": 532.08, "LAK, whole hole": 532.16}, {"member": "cell 4, site 132, O 152 (InGaZn)", "r²SCAN, whole hole": 531.67, "r²SCAN, half a hole": 531.46, "LAK, whole hole": 531.6}, {"r²SCAN, whole hole": 531.89, "r²SCAN, half a hole": 531.83, "LAK, whole hole": 531.78}, {"note": "Its form leaves a lasting rearrangement of the film.", "r²SCAN, whole hole": 531.59, "LAK, whole hole": 531.4}, {"member": "cell 4, site 79, O 95 (In2Zn2)", "r²SCAN, whole hole": 530.33, "r²SCAN, half a hole": 530.27, "LAK, whole hole": 530.07}, {"r²SCAN, whole hole": 532.09, "r²SCAN, half a hole": 531.98, "LAK, whole hole": 531.98}, {"member": "cell 5, site 170, O 126 (InGaZn2)", "note": "Its form leaves a lasting rearrangement of the film.", "r²SCAN, whole hole": 532.26, "r²SCAN, half a hole": 532.22, "LAK, whole hole": 532.16}, {"member": "cell 5, site 77, O 128 (In4)", "note": "Its form leaves a lasting rearrangement of the film.", "r²SCAN, whole hole": 531.28, "r²SCAN, half a hole": 531.09, "LAK, whole hole": 531.17}, {"member": "cell 5, site 92, O 82 (In2Ga)", "r²SCAN, whole hole": 532.31, "r²SCAN, half a hole": 532.31, "LAK, whole hole": 532.22}, {"note": "Its form leaves a lasting rearrangement of the film.", "r²SCAN, whole hole": 531.84, "r²SCAN, half a hole": 531.71, "LAK, whole hole": 531.75}, {"r²SCAN, whole hole": 531.26, "r²SCAN, half a hole": 531.02, "LAK, whole hole": 531.19}, {"r²SCAN, whole hole": 531.91, "r²SCAN, half a hole": 531.74, "LAK, whole hole": 531.81}, {"member": "cell 6, site 99, O 153 (InGaZn)", "r²SCAN, half a hole": 531.13}, {"note": "Its form leaves a lasting rearrangement of the film. Its form lies over another that a wider search found at its site."}, {"member": "cell 7, site 149, O 160 (In2Zn2)", "note": "Its form leaves a lasting rearrangement of the film.", "r²SCAN, whole hole": 531.65, "r²SCAN, half a hole": 531.46, "LAK, whole hole": 531.55}, {"member": "cell 7, site 160, O 123 (InGa2Zn)", "r²SCAN, whole hole": 532.76, "r²SCAN, half a hole": 532.8, "LAK, whole hole": 532.72}, {"member": "cell 7, site 90, O 152 (In2GaZn)", "r²SCAN, whole hole": 531.59, "r²SCAN, half a hole": 531.23, "LAK, whole hole": 531.51}, {"r²SCAN, whole hole": 531.78, "LAK, whole hole": 531.72}, {"note": "Its form leaves a lasting rearrangement of the film.", "r²SCAN, whole hole": 531.94, "r²SCAN, half a hole": 531.81, "LAK, whole hole": 531.86}, {"member": "cell 8, site 152, O 154 (In3Zn)", "note": "Its form leaves a lasting rearrangement of the film.", "r²SCAN, whole hole": 532.0, "r²SCAN, half a hole": 531.92, "LAK, whole hole": 531.97}]}, {"quantity": "the mean energy of the most changed O within 4 Å at charge +2, in eV", "methods_and_checks": ["Plane-wave PAW DFT in VASP 6.6.1, with the potentials In_d, Ga_d_GW, Zn, O and H, at 450 eV, in a periodic amorphous cell of about 72 metal atoms, made self-consistent at the one k-point (¼, ¼, ¼). Each run begins with a rough one in PBEsol, which in a charged cell gives a BRMIX warning, as it starts from neutral atoms. Every run is a single point at a structure that r²SCAN relaxed in our DFT code, in a cell that a learned potential had quenched. A defect's structure is a minimum from a search about one site. It needn't be the lowest there, nor its charge the stable one. The cell has one defect for about 100 O, and a uniform background cancels any charge. Its O are matched to the perfect film's by the least movement, which also names any vacant site, and a distance from the defect is from the nearest of that site and its H. The O K edge is the absorption of X-rays by one O's 1s electron, in the dipole approximation, as the mean of three polarisations. The cell is made self-consistent, without spin, with a whole 1s electron or half of one taken from that O and from the cell, in the meta-GGA r²SCAN or LAK. With that density held, the empty levels are found at four special k-points. A line's energy is its level, plus the cost in total energy of the whole hole in the same functional, plus one constant for each method, which puts crystalline ZnO's highest peak at 537.6 eV, the median of seven published spectra, which span 1.1 eV. Lines are Gaussians, 1 eV wide at half height, and there are no vibrations or excitations of a second electron. Everything is for 528 to 548 eV. The edge is where the cross-section first reaches 0.25 Mb, the mean energy is weighted by it, and a peak is a maximum that stands out by 3% of the highest. An initial-state shift is the depth of r²SCAN's 1s level with no hole, less the mean in the perfect cell. For that, the levels of the half of the atoms that lie furthest from the defect are aligned with the perfect cell's. The O is the hydroxyl's, or at a vacancy the one within 4 Å whose level the vacancy changes most, up or down. It's compared with the O at the same site of the perfect film. A film's spectrum would be the mean over all its O. The initial-state shifts aren't corrected for the charged defect's periodic images or background. In, Ga and Zn count as bonded to O within 2.65, 2.35 and 2.5 Å, and to H within 2.45, 2.2 and 2.25, and H to O within 1.3. At three sites in r²SCAN with a whole hole, a 3×3×3 mesh in place of the four k-points changed the cross-section by 1% on average, and moved the edge and peaks by at most 0.1 eV, though a faint peak can come or go. No larger cell was tried, and no second code has repeated a spectrum. Six measured peaks of crystalline β-Ga₂O₃, In₂O₃ and Mg(OH)₂ were compared with our nearest ones. On the scale that we had fixed beforehand, from the highest peaks of ZnO and MgO, r²SCAN's with a whole hole were 1.0 eV off on average, or 30% of the peaks' spacing, which misses our bar of 15%. That matched different peaks of MgO, so after seeing the spectra we set the scale here on ZnO alone. On it the miss is 0.5 eV (15%) with a whole hole in either functional, which is no fresh test. Half a hole does as well on the oxides, but gives no separate first peak in the hydroxide. The heights weren't checked, and we found no measured spectrum of a film like these or of a defect."], "members": [{"member": "cell 1, site 106, O 97 (In2Ga)", "r²SCAN, whole hole": 537.96, "r²SCAN, half a hole": 538.07, "LAK, whole hole": 537.9}, {"note": "Its form lies over another that a wider search found at its site. Its form relaxes to another structure in HSE06.", "r²SCAN, whole hole": 538.63, "r²SCAN, half a hole": 538.76, "LAK, whole hole": 538.59}, {"r²SCAN, whole hole": 538.57, "r²SCAN, half a hole": 538.7, "LAK, whole hole": 538.53}, {"member": "cell 1, site 74, O 148 (Ga2Zn2)", "note": "Its form leaves a lasting rearrangement of the film.", "r²SCAN, whole hole": 538.85, "r²SCAN, half a hole": 539.28, "LAK, whole hole": 538.81}, {"member": "cell 1, site 85, O 85 (In3Ga)", "r²SCAN, whole hole": 538.23, "LAK, whole hole": 538.17}, {"note": "Its form leaves a lasting rearrangement of the film.", "r²SCAN, whole hole": 538.55, "r²SCAN, half a hole": 538.66, "LAK, whole hole": 538.49}, {"member": "cell 2, site 152, O 114 (In3)", "r²SCAN, whole hole": 538.15, "r²SCAN, half a hole": 538.31, "LAK, whole hole": 538.1}, {"member": "cell 2, site 155, O 136 (InGaZn)", "note": "Its form leaves a lasting rearrangement of the film.", "r²SCAN, whole hole": 539.03, "r²SCAN, half a hole": 539.19, "LAK, whole hole": 538.95}, {"r²SCAN, whole hole": 538.41, "r²SCAN, half a hole": 538.65, "LAK, whole hole": 538.39}, {"r²SCAN, whole hole": 538.8, "r²SCAN, half a hole": 538.93, "LAK, whole hole": 538.78}, {"member": "cell 3, site 140, O 152 (InZn3)", "note": "Its form leaves a lasting rearrangement of the film.", "r²SCAN, whole hole": 538.75, "r²SCAN, half a hole": 538.93, "LAK, whole hole": 538.65}, {"note": "Its form leaves a lasting rearrangement of the film. Its form lies over another that a wider search found at its site.", "r²SCAN, whole hole": 538.53, "r²SCAN, half a hole": 538.79, "LAK, whole hole": 538.45}, {"note": "Its form leaves a lasting rearrangement of the film.", "r²SCAN, half a hole": 538.73, "LAK, whole hole": 538.4}, {"member": "cell 3, site 80, O 94 (In2GaZn)", "note": "Its form leaves a lasting rearrangement of the film. Its form lies over another that a wider search found at its site.", "r²SCAN, whole hole": 538.53, "r²SCAN, half a hole": 538.82, "LAK, whole hole": 538.49}, {"member": "cell 3, site 80, from a later search, O 94 (In2GaZn)", "note": "Its form leaves a lasting rearrangement of the film.", "r²SCAN, whole hole": 538.86, "r²SCAN, half a hole": 539.18, "LAK, whole hole": 538.83}, {"member": "cell 4, site 132, O 152 (InGaZn)", "r²SCAN, whole hole": 538.23, "r²SCAN, half a hole": 538.46, "LAK, whole hole": 538.18}, {"r²SCAN, whole hole": 538.89, "r²SCAN, half a hole": 539.12, "LAK, whole hole": 538.87}, {"note": "Its form leaves a lasting rearrangement of the film.", "r²SCAN, whole hole": 538.65, "r²SCAN, half a hole": 538.82, "LAK, whole hole": 538.6}, {"member": "cell 4, site 79, O 95 (In2Zn2)", "r²SCAN, whole hole": 538.17, "r²SCAN, half a hole": 538.17, "LAK, whole hole": 538.1}, {"r²SCAN, whole hole": 538.43, "r²SCAN, half a hole": 538.66, "LAK, whole hole": 538.42}, {"member": "cell 5, site 170, O 126 (InGaZn2)", "note": "Its form leaves a lasting rearrangement of the film.", "r²SCAN, whole hole": 538.39, "r²SCAN, half a hole": 538.7, "LAK, whole hole": 538.33}, {"member": "cell 5, site 77, O 128 (In4)", "note": "Its form leaves a lasting rearrangement of the film.", "r²SCAN, whole hole": 538.31, "r²SCAN, half a hole": 538.33, "LAK, whole hole": 538.28}, {"member": "cell 5, site 92, O 82 (In2Ga)", "r²SCAN, whole hole": 538.46, "r²SCAN, half a hole": 538.77, "LAK, whole hole": 538.42}, {"note": "Its form leaves a lasting rearrangement of the film.", "r²SCAN, whole hole": 538.72, "r²SCAN, half a hole": 538.93, "LAK, whole hole": 538.66}, {"r²SCAN, whole hole": 538.17, "r²SCAN, half a hole": 538.17, "LAK, whole hole": 538.17}, {"r²SCAN, whole hole": 538.72, "r²SCAN, half a hole": 538.81, "LAK, whole hole": 538.63}, {"member": "cell 6, site 99, O 153 (InGaZn)", "r²SCAN, whole hole": 538.47, "r²SCAN, half a hole": 538.73, "LAK, whole hole": 538.43}, {"note": "Its form leaves a lasting rearrangement of the film. Its form lies over another that a wider search found at its site."}, {"member": "cell 7, site 149, O 160 (In2Zn2)", "note": "Its form leaves a lasting rearrangement of the film.", "r²SCAN, whole hole": 538.36, "r²SCAN, half a hole": 538.49, "LAK, whole hole": 538.29}, {"member": "cell 7, site 160, O 123 (InGa2Zn)", "r²SCAN, whole hole": 538.21, "r²SCAN, half a hole": 538.55, "LAK, whole hole": 538.18}, {"member": "cell 7, site 90, O 152 (In2GaZn)", "r²SCAN, whole hole": 538.64, "r²SCAN, half a hole": 538.83, "LAK, whole hole": 538.59}, {"r²SCAN, whole hole": 538.74, "r²SCAN, half a hole": 539.06, "LAK, whole hole": 538.73}, {"note": "Its form leaves a lasting rearrangement of the film.", "r²SCAN, whole hole": 538.08, "r²SCAN, half a hole": 538.3, "LAK, whole hole": 538.06}, {"member": "cell 8, site 152, O 154 (In3Zn)", "note": "Its form leaves a lasting rearrangement of the film.", "r²SCAN, whole hole": 538.31, "r²SCAN, half a hole": 538.56, "LAK, whole hole": 538.3}]}, {"quantity": "the change from the perfect film in the edge of the most changed O within 4 Å at charge +2, in eV", "methods_and_checks": ["Plane-wave PAW DFT in VASP 6.6.1, with the potentials In_d, Ga_d_GW, Zn, O and H, at 450 eV, in a periodic amorphous cell of about 72 metal atoms, made self-consistent at the one k-point (¼, ¼, ¼). Each run begins with a rough one in PBEsol, which in a charged cell gives a BRMIX warning, as it starts from neutral atoms. Every run is a single point at a structure that r²SCAN relaxed in our DFT code, in a cell that a learned potential had quenched. A defect's structure is a minimum from a search about one site. It needn't be the lowest there, nor its charge the stable one. The cell has one defect for about 100 O, and a uniform background cancels any charge. Its O are matched to the perfect film's by the least movement, which also names any vacant site, and a distance from the defect is from the nearest of that site and its H. The O K edge is the absorption of X-rays by one O's 1s electron, in the dipole approximation, as the mean of three polarisations. The cell is made self-consistent, without spin, with a whole 1s electron or half of one taken from that O and from the cell, in the meta-GGA r²SCAN or LAK. With that density held, the empty levels are found at four special k-points. A line's energy is its level, plus the cost in total energy of the whole hole in the same functional, plus one constant for each method, which puts crystalline ZnO's highest peak at 537.6 eV, the median of seven published spectra, which span 1.1 eV. Lines are Gaussians, 1 eV wide at half height, and there are no vibrations or excitations of a second electron. Everything is for 528 to 548 eV. The edge is where the cross-section first reaches 0.25 Mb, the mean energy is weighted by it, and a peak is a maximum that stands out by 3% of the highest. An initial-state shift is the depth of r²SCAN's 1s level with no hole, less the mean in the perfect cell. For that, the levels of the half of the atoms that lie furthest from the defect are aligned with the perfect cell's. The O is the hydroxyl's, or at a vacancy the one within 4 Å whose level the vacancy changes most, up or down. It's compared with the O at the same site of the perfect film. A film's spectrum would be the mean over all its O. The initial-state shifts aren't corrected for the charged defect's periodic images or background. In, Ga and Zn count as bonded to O within 2.65, 2.35 and 2.5 Å, and to H within 2.45, 2.2 and 2.25, and H to O within 1.3. At three sites in r²SCAN with a whole hole, a 3×3×3 mesh in place of the four k-points changed the cross-section by 1% on average, and moved the edge and peaks by at most 0.1 eV, though a faint peak can come or go. No larger cell was tried, and no second code has repeated a spectrum. Six measured peaks of crystalline β-Ga₂O₃, In₂O₃ and Mg(OH)₂ were compared with our nearest ones. On the scale that we had fixed beforehand, from the highest peaks of ZnO and MgO, r²SCAN's with a whole hole were 1.0 eV off on average, or 30% of the peaks' spacing, which misses our bar of 15%. That matched different peaks of MgO, so after seeing the spectra we set the scale here on ZnO alone. On it the miss is 0.5 eV (15%) with a whole hole in either functional, which is no fresh test. Half a hole does as well on the oxides, but gives no separate first peak in the hydroxide. The heights weren't checked, and we found no measured spectrum of a film like these or of a defect."], "members": [{"member": "cell 1, site 106, O 97 (In2Ga)", "r²SCAN, whole hole": -0.61, "r²SCAN, half a hole": -0.76, "LAK, whole hole": -0.64}, {"note": "Its form lies over another that a wider search found at its site. Its form relaxes to another structure in HSE06.", "r²SCAN, whole hole": -0.1, "r²SCAN, half a hole": -0.14}, {"r²SCAN, whole hole": -0.07, "r²SCAN, half a hole": -0.09, "LAK, whole hole": -0.13}, {"member": "cell 1, site 74, O 148 (Ga2Zn2)", "note": "Its form leaves a lasting rearrangement of the film.", "r²SCAN, whole hole": 0.26, "r²SCAN, half a hole": 0.13, "LAK, whole hole": 0.22}, {"member": "cell 1, site 85, O 85 (In3Ga)", "r²SCAN, whole hole": -0.27, "LAK, whole hole": -0.28}, {"note": "Its form leaves a lasting rearrangement of the film.", "r²SCAN, half a hole": 0.1}, {"member": "cell 2, site 152, O 114 (In3)", "r²SCAN, whole hole": -0.44, "LAK, whole hole": -0.42}, {"member": "cell 2, site 155, O 136 (InGaZn)", "note": "Its form leaves a lasting rearrangement of the film.", "r²SCAN, whole hole": 0.41, "LAK, whole hole": 0.34}, {"r²SCAN, whole hole": 0.22, "r²SCAN, half a hole": 0.27, "LAK, whole hole": 0.2}, {"r²SCAN, whole hole": -0.1, "r²SCAN, half a hole": -0.06, "LAK, whole hole": -0.21}, {"member": "cell 3, site 140, O 152 (InZn3)", "note": "Its form leaves a lasting rearrangement of the film.", "r²SCAN, whole hole": -0.29, "r²SCAN, half a hole": -0.51}, {"note": "Its form leaves a lasting rearrangement of the film. Its form lies over another that a wider search found at its site.", "r²SCAN, whole hole": -0.03, "r²SCAN, half a hole": -0.13, "LAK, whole hole": -0.02}, {"note": "Its form leaves a lasting rearrangement of the film.", "r²SCAN, whole hole": -0.08, "r²SCAN, half a hole": -0.22, "LAK, whole hole": -0.09}, {"member": "cell 3, site 80, O 94 (In2GaZn)", "note": "Its form leaves a lasting rearrangement of the film. Its form lies over another that a wider search found at its site.", "r²SCAN, whole hole": 0.15, "r²SCAN, half a hole": 0.1, "LAK, whole hole": 0.14}, {"member": "cell 3, site 80, from a later search, O 94 (In2GaZn)", "note": "Its form leaves a lasting rearrangement of the film.", "r²SCAN, whole hole": 0.41, "r²SCAN, half a hole": 0.28, "LAK, whole hole": 0.4}, {"member": "cell 4, site 132, O 152 (InGaZn)", "r²SCAN, whole hole": -0.27, "r²SCAN, half a hole": -0.64, "LAK, whole hole": -0.29}, {"r²SCAN, whole hole": -0.27, "r²SCAN, half a hole": -0.27}, {"note": "Its form leaves a lasting rearrangement of the film.", "r²SCAN, whole hole": 0.22, "r²SCAN, half a hole": 0.2, "LAK, whole hole": 0.13}, {"member": "cell 4, site 79, O 95 (In2Zn2)", "r²SCAN, whole hole": -1.05, "r²SCAN, half a hole": -0.98, "LAK, whole hole": -1.23}, {"r²SCAN, whole hole": 0.34, "r²SCAN, half a hole": 0.3, "LAK, whole hole": 0.26}, {"member": "cell 5, site 170, O 126 (InGaZn2)", "note": "Its form leaves a lasting rearrangement of the film.", "r²SCAN, whole hole": 0.59, "r²SCAN, half a hole": 0.58, "LAK, whole hole": 0.62}, {"member": "cell 5, site 77, O 128 (In4)", "note": "Its form leaves a lasting rearrangement of the film.", "r²SCAN, half a hole": -0.31}, {"member": "cell 5, site 92, O 82 (In2Ga)", "r²SCAN, whole hole": 0.08, "r²SCAN, half a hole": 0.19, "LAK, whole hole": 0.01}, {"note": "Its form leaves a lasting rearrangement of the film.", "r²SCAN, whole hole": -0.9, "r²SCAN, half a hole": -1.34, "LAK, whole hole": -0.96}, {"r²SCAN, whole hole": 0.1, "r²SCAN, half a hole": 0.05, "LAK, whole hole": 0.13}, {"r²SCAN, half a hole": -0.02, "LAK, whole hole": 0.08}, {"member": "cell 6, site 99, O 153 (InGaZn)", "r²SCAN, whole hole": -0.57, "r²SCAN, half a hole": -0.66, "LAK, whole hole": -0.54}, {"note": "Its form leaves a lasting rearrangement of the film. Its form lies over another that a wider search found at its site."}, {"member": "cell 7, site 149, O 160 (In2Zn2)", "note": "Its form leaves a lasting rearrangement of the film.", "r²SCAN, whole hole": 0.02, "r²SCAN, half a hole": 0.0, "LAK, whole hole": -0.01}, {"member": "cell 7, site 160, O 123 (InGa2Zn)", "r²SCAN, whole hole": 0.51, "r²SCAN, half a hole": 0.49, "LAK, whole hole": 0.48}, {"member": "cell 7, site 90, O 152 (In2GaZn)", "r²SCAN, whole hole": -0.7, "r²SCAN, half a hole": -0.97, "LAK, whole hole": -0.68}, {"r²SCAN, whole hole": -0.22, "r²SCAN, half a hole": -0.43, "LAK, whole hole": -0.24}, {"note": "Its form leaves a lasting rearrangement of the film.", "r²SCAN, whole hole": 0.0, "r²SCAN, half a hole": -0.17, "LAK, whole hole": -0.02}, {"member": "cell 8, site 152, O 154 (In3Zn)", "note": "Its form leaves a lasting rearrangement of the film.", "r²SCAN, whole hole": -0.02, "r²SCAN, half a hole": 0.05, "LAK, whole hole": -0.06}]}, {"quantity": "the change from the perfect film in the mean energy of the most changed O within 4 Å at charge +2, in eV", "methods_and_checks": ["Plane-wave PAW DFT in VASP 6.6.1, with the potentials In_d, Ga_d_GW, Zn, O and H, at 450 eV, in a periodic amorphous cell of about 72 metal atoms, made self-consistent at the one k-point (¼, ¼, ¼). Each run begins with a rough one in PBEsol, which in a charged cell gives a BRMIX warning, as it starts from neutral atoms. Every run is a single point at a structure that r²SCAN relaxed in our DFT code, in a cell that a learned potential had quenched. A defect's structure is a minimum from a search about one site. It needn't be the lowest there, nor its charge the stable one. The cell has one defect for about 100 O, and a uniform background cancels any charge. Its O are matched to the perfect film's by the least movement, which also names any vacant site, and a distance from the defect is from the nearest of that site and its H. The O K edge is the absorption of X-rays by one O's 1s electron, in the dipole approximation, as the mean of three polarisations. The cell is made self-consistent, without spin, with a whole 1s electron or half of one taken from that O and from the cell, in the meta-GGA r²SCAN or LAK. With that density held, the empty levels are found at four special k-points. A line's energy is its level, plus the cost in total energy of the whole hole in the same functional, plus one constant for each method, which puts crystalline ZnO's highest peak at 537.6 eV, the median of seven published spectra, which span 1.1 eV. Lines are Gaussians, 1 eV wide at half height, and there are no vibrations or excitations of a second electron. Everything is for 528 to 548 eV. The edge is where the cross-section first reaches 0.25 Mb, the mean energy is weighted by it, and a peak is a maximum that stands out by 3% of the highest. An initial-state shift is the depth of r²SCAN's 1s level with no hole, less the mean in the perfect cell. For that, the levels of the half of the atoms that lie furthest from the defect are aligned with the perfect cell's. The O is the hydroxyl's, or at a vacancy the one within 4 Å whose level the vacancy changes most, up or down. It's compared with the O at the same site of the perfect film. A film's spectrum would be the mean over all its O. The initial-state shifts aren't corrected for the charged defect's periodic images or background. In, Ga and Zn count as bonded to O within 2.65, 2.35 and 2.5 Å, and to H within 2.45, 2.2 and 2.25, and H to O within 1.3. At three sites in r²SCAN with a whole hole, a 3×3×3 mesh in place of the four k-points changed the cross-section by 1% on average, and moved the edge and peaks by at most 0.1 eV, though a faint peak can come or go. No larger cell was tried, and no second code has repeated a spectrum. Six measured peaks of crystalline β-Ga₂O₃, In₂O₃ and Mg(OH)₂ were compared with our nearest ones. On the scale that we had fixed beforehand, from the highest peaks of ZnO and MgO, r²SCAN's with a whole hole were 1.0 eV off on average, or 30% of the peaks' spacing, which misses our bar of 15%. That matched different peaks of MgO, so after seeing the spectra we set the scale here on ZnO alone. On it the miss is 0.5 eV (15%) with a whole hole in either functional, which is no fresh test. Half a hole does as well on the oxides, but gives no separate first peak in the hydroxide. The heights weren't checked, and we found no measured spectrum of a film like these or of a defect."], "members": [{"member": "cell 1, site 106, O 97 (In2Ga)", "r²SCAN, half a hole": -0.55, "LAK, whole hole": -0.42}, {"note": "Its form lies over another that a wider search found at its site. Its form relaxes to another structure in HSE06.", "r²SCAN, whole hole": -0.13, "r²SCAN, half a hole": -0.19, "LAK, whole hole": -0.17}, {"r²SCAN, whole hole": -0.19, "r²SCAN, half a hole": -0.24, "LAK, whole hole": -0.23}, {"member": "cell 1, site 74, O 148 (Ga2Zn2)", "note": "Its form leaves a lasting rearrangement of the film.", "r²SCAN, whole hole": 0.57, "r²SCAN, half a hole": 0.62, "LAK, whole hole": 0.56}, {"member": "cell 1, site 85, O 85 (In3Ga)", "r²SCAN, whole hole": -0.28, "r²SCAN, half a hole": -0.4, "LAK, whole hole": -0.3}, {"note": "Its form leaves a lasting rearrangement of the film.", "r²SCAN, whole hole": 0.26, "r²SCAN, half a hole": 0.21, "LAK, whole hole": 0.25}, {"member": "cell 2, site 152, O 114 (In3)", "r²SCAN, whole hole": -0.05, "LAK, whole hole": -0.1}, {"member": "cell 2, site 155, O 136 (InGaZn)", "note": "Its form leaves a lasting rearrangement of the film.", "r²SCAN, half a hole": 0.25, "LAK, whole hole": 0.28}, {"r²SCAN, whole hole": 0.05, "r²SCAN, half a hole": 0.04, "LAK, whole hole": 0.04}, {"r²SCAN, half a hole": -0.21, "LAK, whole hole": -0.18}, {"member": "cell 3, site 140, O 152 (InZn3)", "note": "Its form leaves a lasting rearrangement of the film.", "r²SCAN, whole hole": 0.28, "r²SCAN, half a hole": 0.1, "LAK, whole hole": 0.25}, {"note": "Its form leaves a lasting rearrangement of the film. Its form lies over another that a wider search found at its site.", "r²SCAN, whole hole": 0.06, "r²SCAN, half a hole": 0.03, "LAK, whole hole": 0.03}, {"note": "Its form leaves a lasting rearrangement of the film.", "r²SCAN, whole hole": 0.01, "r²SCAN, half a hole": -0.02, "LAK, whole hole": -0.01}, {"member": "cell 3, site 80, O 94 (In2GaZn)", "note": "Its form leaves a lasting rearrangement of the film. Its form lies over another that a wider search found at its site.", "r²SCAN, whole hole": -0.29, "LAK, whole hole": -0.3}, {"member": "cell 3, site 80, from a later search, O 94 (In2GaZn)", "note": "Its form leaves a lasting rearrangement of the film.", "r²SCAN, whole hole": 0.04, "r²SCAN, half a hole": 0.03, "LAK, whole hole": 0.04}, {"member": "cell 4, site 132, O 152 (InGaZn)", "r²SCAN, whole hole": -0.2, "r²SCAN, half a hole": -0.27, "LAK, whole hole": -0.22}, {"r²SCAN, half a hole": -0.43, "LAK, whole hole": -0.4}, {"note": "Its form leaves a lasting rearrangement of the film.", "r²SCAN, whole hole": -0.03, "r²SCAN, half a hole": 0.02, "LAK, whole hole": -0.05}, {"member": "cell 4, site 79, O 95 (In2Zn2)", "r²SCAN, whole hole": 0.03, "r²SCAN, half a hole": -0.05, "LAK, whole hole": 0.01}, {"r²SCAN, whole hole": 0.0, "r²SCAN, half a hole": -0.07, "LAK, whole hole": -0.03}, {"member": "cell 5, site 170, O 126 (InGaZn2)", "note": "Its form leaves a lasting rearrangement of the film.", "r²SCAN, whole hole": -0.4, "r²SCAN, half a hole": -0.46, "LAK, whole hole": -0.41}, {"member": "cell 5, site 77, O 128 (In4)", "note": "Its form leaves a lasting rearrangement of the film.", "r²SCAN, whole hole": -0.09, "r²SCAN, half a hole": -0.21}, {"member": "cell 5, site 92, O 82 (In2Ga)", "r²SCAN, whole hole": 0.19, "r²SCAN, half a hole": 0.23, "LAK, whole hole": 0.15}, {"note": "Its form leaves a lasting rearrangement of the film.", "r²SCAN, whole hole": -0.22, "LAK, whole hole": -0.23}, {"r²SCAN, whole hole": -0.51, "r²SCAN, half a hole": -0.6, "LAK, whole hole": -0.49}, {"r²SCAN, whole hole": 0.46, "r²SCAN, half a hole": 0.26, "LAK, whole hole": 0.42}, {"member": "cell 6, site 99, O 153 (InGaZn)", "r²SCAN, whole hole": 0.01, "r²SCAN, half a hole": -0.05, "LAK, whole hole": 0.0}, {"note": "Its form leaves a lasting rearrangement of the film. Its form lies over another that a wider search found at its site.", "r²SCAN, whole hole": -0.07, "LAK, whole hole": -0.08}, {"member": "cell 7, site 149, O 160 (In2Zn2)", "note": "Its form leaves a lasting rearrangement of the film.", "r²SCAN, whole hole": -0.28, "LAK, whole hole": -0.28}, {"member": "cell 7, site 160, O 123 (InGa2Zn)", "r²SCAN, whole hole": -0.43, "LAK, whole hole": -0.44}, {"member": "cell 7, site 90, O 152 (In2GaZn)", "r²SCAN, whole hole": -0.15}, {"r²SCAN, whole hole": -0.1, "r²SCAN, half a hole": -0.1}, {"note": "Its form leaves a lasting rearrangement of the film.", "r²SCAN, whole hole": -0.47, "r²SCAN, half a hole": -0.43, "LAK, whole hole": -0.49}, {"member": "cell 8, site 152, O 154 (In3Zn)", "note": "Its form leaves a lasting rearrangement of the film.", "r²SCAN, whole hole": -0.19, "r²SCAN, half a hole": -0.14, "LAK, whole hole": -0.2}]}]}